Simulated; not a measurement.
{"material": "GaN with Be on 12.5% of the cation sites and Sn on 12.5% of the cation sites, stress-free", "series": ["GaN with 6 Be on cation sites and 6 X on cation sites, in a cell of 48 formula units, stress-free: the element X changes", "GaN with n Be on cation sites and n Sn on cation sites, in a cell of 48 formula units, stress-free: the number n changes", "GaN with 6 X on cation sites and 6 Sn on cation sites, in a cell of 48 formula units, stress-free: the element X changes"], "method": "Plane-wave PAW DFT in our DFT code, with static nuclei, in a neutral periodic cell of 48 formula units, Ga36Be6Sn6N48. Structures were searched with the learned potential PET-MAD, which also proposed the steps, and relaxed on r²SCAN+rVV10's forces at the k-point (¼, ¼, ¼). Values in r²SCAN, PBEsol and LDA are each relaxed again in that functional, on its own lattice, and HSE06's are single points on the r²SCAN+rVV10 structures. Energies, gaps and charges are taken on four k-points that include Γ, after a search for lower electronic states, which also tries spin in the main method, and in the others if the gap is narrow. A gap is between the last filled and the first empty level there, a defect's included. The smooth cutoff is centred at 570 eV, or 510 eV in HSE06. The cell's size and c/a are free, and it keeps its hexagonal shape. The cations are in one fixed quasi-random arrangement. Coordinations are Hoppe's effective ones, with their weighted bond lengths. The dopants' and vacancies' sites aren't searched again in the reversed state, so it can differ in energy. Uniform reversal is a climbing elastic band on which the columns of atoms along c are held in step. The atoms are otherwise free. A barrier is its top over the starting state. That top wasn't tested for a second unstable direction, so a lower way may lie beside it. The polarisation is half the charge that a reversal moves along c, by Berry phases. Those phases, and the images' and the reversed state's energies, are at (¼, ¼, ¼). The steepest slope is the field along c at which the band's own path would run downhill throughout. Nothing is relaxed in a field, so it only estimates the intrinsic coercive field. Real films switch by nuclei and moving walls, at lower fields. The free path holds no atoms, and its barrier depends on the cell's size. It was searched with PET-MAD, on which its way between the saddles rests. The other methods have only the saddle that is highest in the main one.", "known_errors": ["The checks against measurements give mean differences, for r²SCAN+rVV10 unless another method is named. Our marks were set beforehand. A value's is in brackets, and changes between compositions or stresses have to be within 50% of their size, with 80% going the right way.", "The polarisation, against the remanent one of AlScN, AlBN, AlYN, AlGdN, GaScN and ZnMgO films: 7% off on 15 values (mark 10%); the changes are 37% off; 6 of 6 go the right way. This met our marks.", "The steepest slope of a uniform reversal's energy against its polarisation, in stress-free cells, against alloy films' coercive fields: 4.0 times as large on 9 values (mark 50%). This missed our marks. In clamped AlScN it's 6 times. Films switch by nuclei and moving walls.", "That slope's relative changes, against those of coercive fields: the changes are 39% off; 12 of 14 go the right way. This met our marks.", "Barriers have no measured values. Other dopants weren't checked, nor the effects of vacancies.", "VASP's r²SCAN+rVV10 differs by 1% on 6 barriers (of 228 meV per formula unit on average).", "In undoped crystals, on 24 barriers (of 409 meV per formula unit on average), the differences from the RPA are 3% for r²SCAN+rVV10, 4% for r²SCAN, 8% for PBEsol, 4% for LDA and 2% for HSE06.", "The free path is searched twice, the second time harder, and the lower sound one is kept. ", "Our DFT code warns that the Berry phases' mesh is coarse, but 2×2×4 k-points changed 7 polarisations by 0.2% at most.", "Another quasi-random arrangement of the dopants changed 12 uniform barriers by 4% on average, and 19 meV per formula unit at most."], "starting_state": {"r²SCAN+rVV10": {"a_A": 3.178, "c_A": 5.159, "c_over_a": 1.624, "mean_u": 0.3776, "least_and_most_buckling_of_a_column_A": [0.56, 0.78], "volume_per_cation_site_A3": 22.56, "by_element": {"Ga": {"coordination": 4.0, "bond_A": 1.946, "bader_charge_e": 1.65}, "Sn": {"coordination": 4.0, "bond_A": 2.041, "bader_charge_e": 2.04}, "Be": {"coordination": 4.0, "bond_A": 1.823, "bader_charge_e": 1.73}, "N": {"coordination": 3.9, "bond_A": 1.938, "bader_charge_e": -1.71}}}, "gap_eV": {"r²SCAN+rVV10": 1.54, "HSE06": 2.36}}, "uniform_reversal": {"by the layered hexagonal structure": {"motion": "Each buckled layer flattens, and buckles the other way.", "polarisation_uC_per_cm2": {"r²SCAN+rVV10": 133.4, "r²SCAN": 132.7, "PBEsol": 133.2, "LDA": 135.9}, "steepest_slope_as_a_field_there_and_back_MV_per_cm": {"r²SCAN+rVV10": [32.7, 32.9], "r²SCAN": [33.1, 33.3], "PBEsol": [31.5, 31.6], "LDA": [33.1, 33.2]}, "r²SCAN+rVV10": {"anions'_mean_travel_against_the_cations_A": 1.264, "effective_charge_of_an_anion_over_that_travel_e": -2.97, "images": {"charge_switched_uC_per_cm2": [0.0, 6.6, 18.0, 35.4, 61.0, 93.6, 133.5, 172.3, 205.2, 230.7, 249.0, 260.4, 266.7], "largest_force_left_eV_per_A": 0.08}}, "top": {"r²SCAN+rVV10": {"a_A": 3.28, "c_A": 4.838, "c_over_a": 1.475, "mean_u": 0.5002, "least_and_most_buckling_of_a_column_A": [-0.01, 0.0], "volume_per_cation_site_A3": 22.53, "by_element": {"Ga": {"coordination": 3.4, "bond_A": 1.928, "bader_charge_e": 1.69}, "Sn": {"coordination": 4.1, "bond_A": 2.054, "bader_charge_e": 2.14}, "Be": {"coordination": 3.0, "bond_A": 1.755, "bader_charge_e": 1.74}, "N": {"coordination": 3.3, "bond_A": 1.909, "bader_charge_e": -1.75}}}, "gap_eV": {"r²SCAN+rVV10": 0.89, "HSE06": 1.7}}}}, "r²SCAN+rVV10_structure_at_the_top_by_the_layered_hexagonal_structure": {"cell_A": [[9.839, 0.0, 0.0], [0.0, 11.361, 0.0], [0.0, 0.0, 9.675]], "fractional_positions": {"Ga": "0.9993 0.0001 0.9569; 0.1719 0.2416 0.9530; 0.0044 0.1631 0.2178; 0.1676 0.4101 0.2141; 0.0015 0.9968 0.4813; 0.1733 0.2386 0.4873; 0.0053 0.1654 0.7206; 0.1746 0.4109 0.7264; 0.0000 0.4972 0.9502; 0.0017 0.6693 0.2254; 0.1696 0.9253 0.2257; 0.0014 0.4989 0.4885; 0.1694 0.7602 0.4852; 0.0036 0.6673 0.7142; 0.1790 0.9280 0.7130; 0.3298 0.1593 0.2249; 0.4978 0.4072 0.2165; 0.4934 0.2414 0.4762; 0.3380 0.4996 0.9535; 0.5015 0.7633 0.9473; 0.4968 0.9302 0.2056; 0.4949 0.7645 0.4932; 0.4939 0.9290 0.7293; 0.8298 0.2403 0.9550; 0.6654 0.1593 0.2263; 0.6600 0.9959 0.4755; 0.8342 0.2461 0.4830; 0.6573 0.1670 0.7093; 0.8273 0.4147 0.7204; 0.6627 0.4999 0.9528; 0.8295 0.7557 0.9524; 0.8332 0.9228 0.2109; 0.6646 0.4973 0.4869; 0.8334 0.7532 0.4865; 0.6562 0.6641 0.7193; 0.8273 0.9214 0.7257", "Sn": "0.1703 0.7573 0.9514; 0.4964 0.2373 0.9589; 0.3332 0.6687 0.2200; 0.3372 0.4986 0.4909; 0.8369 0.4122 0.2180; 0.6681 0.6723 0.2209", "Be": "0.3346 0.0071 0.9419; 0.3383 0.0053 0.4965; 0.3348 0.1683 0.7163; 0.4971 0.4118 0.7231; 0.3389 0.6640 0.7211; 0.6638 0.9967 0.9599", "N": "0.0015 0.9999 0.2133; 0.1638 0.2495 0.2204; 0.0005 0.1642 0.4817; 0.1608 0.4087 0.4864; 0.9989 0.9968 0.7250; 0.1813 0.2426 0.7196; 0.0000 0.1681 0.9568; 0.1704 0.4154 0.9534; 0.0115 0.5054 0.2171; 0.1575 0.7591 0.2111; 0.0041 0.6677 0.4839; 0.1768 0.9246 0.4878; 0.9972 0.4962 0.7218; 0.1847 0.7418 0.7261; 0.9927 0.6645 0.9562; 0.1778 0.9320 0.9517; 0.3314 0.9968 0.2175; 0.5022 0.2425 0.2056; 0.3343 0.1552 0.4527; 0.5079 0.4073 0.4525; 0.3359 0.0226 0.7207; 0.4876 0.2589 0.7294; 0.3234 0.1501 0.9893; 0.4999 0.4186 0.9868; 0.3312 0.4907 0.2293; 0.5012 0.7661 0.2173; 0.3330 0.6748 0.4494; 0.4842 0.9253 0.4830; 0.3475 0.5063 0.7142; 0.4855 0.7452 0.7230; 0.3440 0.6637 0.9913; 0.5036 0.9304 0.9524; 0.6663 0.9967 0.2424; 0.8343 0.2372 0.2208; 0.6650 0.1688 0.4752; 0.8345 0.4171 0.4604; 0.6654 0.0014 0.6950; 0.8315 0.2502 0.7173; 0.6738 0.1459 0.9614; 0.8308 0.4130 0.9781; 0.6597 0.4975 0.2206; 0.8443 0.7560 0.2196; 0.6621 0.6676 0.4667; 0.8353 0.9158 0.4705; 0.6536 0.4924 0.7193; 0.8277 0.7479 0.7193; 0.6646 0.6676 0.9734; 0.8210 0.9222 0.9663"}}, "run_times": ["one route's r²SCAN+rVV10 relaxations and elastic bands in our DFT code, with starts and steps from PET-MAD (96 atoms): 953 s on 8 vCPUs (AMD EPYC 9755).", "a search for paths with PET-MAD, and its r²SCAN+rVV10 saddles in our DFT code, 2 runs (96 atoms): 2,486 to 4,936 s each on 16 vCPUs (AMD EPYC 9755, Intel Xeon 6975P-C).", "r²SCAN+rVV10 single points in our DFT code, with a search for lower electronic states and Bader charges (96 atoms): 672 s on 8 vCPUs (AMD EPYC 9755).", "the phases, bands and saddle relaxed again in r²SCAN, in our DFT code, with steps from PET-MAD (96 atoms): 933 s on 8 vCPUs (AMD EPYC 9755).", "r²SCAN single points in our DFT code, with a search for lower electronic states (96 atoms): 199 s on 8 vCPUs (AMD EPYC 9755).", "the phases, bands and saddle relaxed again in PBEsol, in our DFT code, with steps from PET-MAD (96 atoms): 431 s on 8 vCPUs (AMD EPYC 9755).", "PBEsol single points in our DFT code, with a search for lower electronic states (96 atoms): 359 s on 8 vCPUs (AMD EPYC 9755).", "the phases, bands and saddle relaxed again in LDA, in our DFT code, with steps from PET-MAD (96 atoms): 491 s on 8 vCPUs (AMD EPYC 9755).", "LDA single points in our DFT code, with a search for lower electronic states (96 atoms): 258 s on 8 vCPUs (AMD EPYC 9755).", "HSE06 single points in our DFT code, with a search for lower electronic states (96 atoms): 74 s on one H100.", "r²SCAN+rVV10 single points in our DFT code, with a search for lower electronic states and Berry phases (96 atoms): 209 s on 8 vCPUs (AMD EPYC 9755).", "r²SCAN single points in our DFT code, with a search for lower electronic states and Berry phases (96 atoms): 231 s on 8 vCPUs (AMD EPYC 9755).", "PBEsol single points in our DFT code, with a search for lower electronic states and Berry phases (96 atoms): 139 s on 8 vCPUs (AMD EPYC 9755).", "LDA single points in our DFT code, with a search for lower electronic states and Berry phases (96 atoms): 164 s on 8 vCPUs (AMD EPYC 9755)."]}